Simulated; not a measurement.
{"formula": "CaAl4O7", "space_group": "C2/c", "property": "relaxed structure and ground state", "method": {"name": "r²SCAN", "program": "dft", "in_general": "The crystal is relaxed with density functional theory in a plane-wave PAW code, using r²SCAN, a meta-GGA functional, with spin. DFT starts from a learned potential's guess (PET-MAD or PET-OMat) where that lies near the starting structure, and from the starting structure too where the guess goes far. A few collinear magnetic orders are tried wherever a moment survives, and the relaxation keeps the starting symmetry unless such an order lowers it. All this is at 0 K, for perfectly ordered crystals, without zero-point energy, spin–orbit coupling, a Hubbard U or long-range dispersion forces."}, "values": {"volume_Å3_per_atom": 12.42, "density_g_per_cm3": 2.9, "formation_energy_eV_per_atom": -3.316, "cohesive_energy_eV_per_atom": 6.34, "band_gap_eV": 4.77, "least_direct_gap_eV": 4.77, "magnetic_order": "none"}, "structure": {"cell": {"a": 12.855, "b": 8.876, "c": 5.449, "beta": 106.51}, "sites": [["Ca", "4e", 0, 0.1937, 0.25], ["Al", "8f", 0.1204, 0.4405, 0.7442], ["Al", "8f", 0.1632, 0.0861, 0.8038], ["O", "4e", 0, 0.4681, 0.25], ["O", "8f", 0.1152, 0.0532, 0.0689], ["O", "8f", 0.1185, 0.2549, 0.6489], ["O", "8f", 0.1929, 0.4436, 0.0808]], "relaxed_in": "r²SCAN", "starting_structure": "a measured one from the Crystallography Open Database", "before_relaxation": {"space_group": "C2/c", "cell": {"a": 12.886, "b": 8.883, "c": 5.442, "beta": 106.9}, "sites": [["Ca", "4e", 0, 0.1894, 0.25], ["Al", "8f", 0.1212, 0.4414, 0.7419], ["Al", "8f", 0.163, 0.0854, 0.8076], ["O", "4e", 0, 0.4714, 0.25], ["O", "8f", 0.1155, 0.0514, 0.0653], ["O", "8f", 0.1183, 0.2535, 0.6483], ["O", "8f", 0.1952, 0.443, 0.0829]]}}, "measured": ["Measured at 295 K: a = 12.886 Å, b = 8.883 Å, c = 5.442 Å and β = 106.90° (Personal communication to COD, 2012; COD 3500014). The relaxed volume is the same. In the measured cell, the relaxed fractional coordinates put every atom within 0.04 Å of its measured place."], "notes_on_the_results": {"notes": ["Relaxed CaAl₄O₇: space group C2/c, 24 atoms in the primitive cell, 12.42 Å³ per atom, 2.90 g/cm³", "Neighbours: Ca has 7 O (5 at 2.34 to 2.44 and 2 at 2.92 Å). Al1 and Al2 have 4 O at 1.73 to 1.81 Å [AlO₄ tetrahedron, angles 100 to 121°]. O1 and O3 have 2 Al at 1.73 to 1.76 Å (125 to 135° apart) and 1 Ca at 2.34 to 2.44 Å. O2 has 2 Al at 1.75 and 1.76 Å (126° apart) and 2 Ca at 2.36 and 2.92 Å. O4 has 3 Al (1 at 1.79, 1 at 1.80 and 1 at 1.81 Å). The shortest Al–Al distance is 2.92 Å and Ca–Al 3.21 Å.", "Formation energy: −3.316 eV per atom, from fcc Ca (space group Fm-3m), fcc Al (space group Fm-3m) and O₂ molecules.", "Cohesive energy: 6.34 eV per atom, from free atoms. The elements' own are Ca 2.08, Al 3.59, O 2.84.", "Magnetism: no moments survive from a start with parallel spins.", "Band gap (r²SCAN): 4.77 eV, direct, at Γ."]}, "run_times": {"this_calculation": ["r²SCAN single point (24 atoms, 36 k-points, spin-polarised): 15 s on 4 vCPUs (AMD EPYC).", "r²SCAN single point (24 atoms, 135 k-points): 9 s on 16 vCPUs (AMD EPYC).", "r²SCAN relaxation (24 atoms, 36 k-points, 6 steps): 7 s on 16 vCPUs (AMD EPYC).", "r²SCAN single point with band energies (24 atoms, 36 k-points, bands at 78 k-points): 8 s on 16 vCPUs (AMD EPYC).", "r²SCAN single point with band energies (24 atoms, 36 k-points, bands at 5 k-points): 8 s on 4 vCPUs (AMD EPYC).", "Together these used 7.9 vCPU-minutes."]}}